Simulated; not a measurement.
{"material": "amorphous Hf₅₇Al₄₃ oxynitride with 21% N", "nominal_atomic_percent": {"Al": 16.44, "Hf": 21.79, "N": 12.97, "O": 48.79}, "how_its_cells_were_made": "The learned potential PET-MAD-S 1.6 cooled 6 melts of about 102 atoms (starting temperature 4000 to 4500 K) at 88 to 98 K/ps, with its pressure corrected to DFT's, to 45% of their starting temperature, and then to 300 K in a few ps. VASP, in r²SCAN+rVV10 without spin, then relaxed each glass's atoms and volume at 0 K. Springs kept the hot anions from pairing. So fast a quench leaves more disorder than a real glass has, and the composition may really crystallise or unmix.", "cell": "Number 3 of 6. One cell's values scatter about the glass's.", "atoms_in_the_cell": {"Al": 16, "Hf": 23, "N": 14, "O": 49}, "structure": {"method": "A learned potential's quench, last relaxed in r²SCAN+rVV10 by our DFT code.", "cubic_cell_side_angstrom": 10.636, "positions_angstrom": {"Al": [[3.55, 2.52, 6.67], [2.47, 7.94, 6.41], [4.1, 9.7, 7.4], [1.18, 5.16, 6.08], [9.59, 4.41, 4.19], [7.23, 5.93, 9.65], [10.37, 9.69, 3.52], [4.7, 6.41, 8.0], [10.48, 6.85, 2.56], [5.62, 10.05, 2.39], [10.37, 6.84, 8.43], [2.03, 8.65, 9.25], [8.1, 4.06, 1.14], [7.93, 9.37, 4.83], [8.1, 6.58, 4.75], [9.69, 2.61, 9.2]], "Hf": [[1.1, 2.13, 3.88], [3.76, 1.0, 10.26], [5.6, 6.34, 1.91], [2.69, 5.55, 3.55], [5.51, 8.82, 10.19], [8.7, 4.63, 7.43], [3.59, 0.21, 4.55], [0.46, 3.93, 1.23], [7.2, 0.79, 0.02], [2.71, 6.21, 0.36], [5.19, 3.46, 8.99], [1.86, 3.61, 8.72], [5.33, 7.83, 4.91], [7.62, 8.69, 7.83], [2.21, 9.36, 2.13], [6.92, 1.77, 3.28], [4.29, 3.22, 2.38], [9.13, 1.51, 6.04], [10.44, 10.15, 7.95], [6.35, 1.13, 7.22], [5.84, 4.43, 5.29], [8.33, 8.74, 1.4], [0.26, 0.69, 0.48]], "N": [[1.26, 5.8, 1.99], [7.55, 9.28, 10.12], [3.91, 5.17, 1.77], [1.53, 0.09, 3.68], [6.14, 1.63, 9.16], [7.46, 7.9, 5.89], [6.93, 5.39, 0.7], [8.23, 10.54, 7.16], [5.25, 10.57, 0.55], [5.32, 3.16, 6.83], [8.09, 4.76, 5.48], [3.34, 2.26, 8.56], [4.98, 1.24, 3.2], [3.76, 9.01, 5.69]], "O": [[4.59, 7.17, 0.26], [6.85, 4.62, 8.51], [10.51, 3.73, 8.06], [10.06, 10.0, 1.73], [0.74, 9.9, 9.68], [4.02, 4.24, 4.35], [6.19, 7.16, 8.78], [9.67, 6.23, 4.02], [1.25, 6.99, 9.23], [2.34, 4.08, 6.82], [2.11, 6.53, 5.47], [8.74, 8.55, 3.47], [0.79, 8.26, 3.17], [9.36, 4.3, 2.39], [9.37, 3.78, 10.54], [6.23, 3.68, 3.29], [9.36, 10.5, 4.74], [9.77, 2.58, 4.45], [0.15, 2.04, 1.98], [0.82, 4.36, 4.55], [9.22, 0.99, 9.84], [8.81, 6.15, 8.91], [3.95, 9.51, 2.91], [4.08, 7.03, 3.55], [6.27, 8.36, 1.73], [2.28, 0.4, 0.89], [1.42, 9.03, 7.34], [8.42, 2.59, 7.7], [3.51, 7.72, 7.94], [2.7, 1.96, 5.18], [1.71, 4.58, 10.41], [6.56, 6.38, 3.82], [7.43, 2.43, 1.3], [9.44, 7.2, 1.2], [0.77, 2.29, 9.94], [2.24, 3.23, 2.58], [6.22, 9.61, 4.24], [4.38, 0.7, 6.56], [5.16, 6.17, 6.28], [10.45, 5.9, 6.92], [9.61, 8.35, 7.98], [3.94, 5.17, 9.02], [4.42, 2.78, 0.4], [2.34, 8.28, 0.44], [5.78, 9.68, 7.95], [0.23, 1.15, 6.94], [3.47, 9.89, 9.1], [7.38, 0.06, 2.13], [7.18, 1.69, 5.28]]}}, "density": {"method": "The volume that VASP's r²SCAN+rVV10 gave after the learned potential's quench.", "known_error": "It was 4% from the measured density (root mean square) in 45 oxide glasses and dense films.", "g_per_cm3": 7.61}, "thermal_conductivity": {"method": "Calculated by the harmonic theory of Allen and Feldman, in r²SCAN+rVV10 without spin, by our plane-wave PAW DFT code. That relaxed the cell's atoms again at its volume, to 0.003 eV/Å, and found its force constants by perturbation theory, at 500 eV and Γ. They were interpolated to 4×4×4 wavevectors, with the long-ranged forces of the Born charges. A mode's diffusivity sums its couplings to the others by the heat flux, and we gave that sum's delta function a Gaussian's standard deviation of 1.3 meV, which is four spacings of the lower half of the modes. The modes have Bose–Einstein statistics, and the structure is frozen at every temperature. Anharmonicity, the long free paths of sound waves, any electrons' heat and a film's interfaces are left out.", "known_error": "It usually reads low, and it failed its check on films. For about 55 bulk oxide glasses at room temperature, it gave a median 0.8 of the measured value, and 0.65 to 1.1 for eight in ten. About a quarter of those were measured as diffusivities, which we multiplied by our own heat capacities. For 19 oxide and nitride films the median was 0.8 too, but that range was 0.5 to 1.6, and it predicted the changes between one laboratory's films no better than assuming none. In–Zn and In–Ga–Zn oxides read 0.45 to 0.75, and no oxide of Hf or Zr could be checked. Other temperatures are nearly unchecked, and the cold values can be much lower still, as Si₃N₄'s was at 100 K.", "at_300_k_w_per_m_k": 0.819, "along_x_y_and_z_at_300_k_w_per_m_k": [0.858, 0.854, 0.746], "by_temperature_w_per_m_k": {"100 K": 0.364, "150 K": 0.521, "200 K": 0.648, "250 K": 0.746, "300 K": 0.819, "400 K": 0.915, "500 K": 0.97, "600 K": 1.0}}, "dielectric_response": {"method": "Perturbation theory in r²SCAN+rVV10 by our DFT code, on a shifted 2×2×2 mesh, with the ions' part from the harmonic modes at Γ. One soft mode can dominate that part in a cell.", "known_error": "These weren't themselves checked against measurements. In 356 oxide cells both constants were a median 2% above those of a method in VASP, whose static constant erred by about 25% against measured oxides. That one was 1.6 to 1.8 times too high for five of nine films with much La or Zr, and only 0.4 to 0.6 of the four highest measured constants, those of Nb₂O₅, SrTa₂O₆, LaLuO₃ and a bismuth borate.", "electronic_dielectric_constant": 4.41, "static_dielectric_constant": 18.3, "mean_born_charges_e": {"Al": 2.99, "Hf": 4.73, "N": -2.89, "O": -2.37}}, "run_times": ["r²SCAN+rVV10 relaxation, perturbation theory with a field and Allen–Feldman sums in our DFT code (102 atoms): 777 s on 16 vCPUs (AMD EPYC)."]}